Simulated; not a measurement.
{"formula": "MnPS3", "space_group": "R-3", "property": "altermagnetism and spin splitting", "method": {"name": "r²SCAN+rVV10", "program": "dft", "known_error": "Its classing of a given order agreed with a second analysis for all 137 antiferromagnets in our tests, so it is as sure as the calculated order and structure."}, "notes": ["The remaining notes are on the crystal's structure and ground state.", "Without a U, the gap in r²SCAN+rVV10 of a compound with moments on an open d shell can be several times too narrow.", "r²SCAN+rVV10 can choose the wrong magnetic order, or give one to a crystal that really has none."], "structure": {"cell": {"a": 6.033, "c": 19.335}, "sites": [["Mn", "6c", 0, 0, 0.1671], ["P", "6c", 0, 0, 0.4431], ["S", "18f", 0.0014, 0.3263, 0.5835]], "relaxed_in": "r²SCAN+rVV10", "starting_structure": "a calculated one from the Alexandria database"}, "values": {"is_altermagnet": false, "largest_spin_moment_within_a_sphere_μB": 4.33}, "measured": ["Measured on Mn2P2S6 (monoclinic layered, antiferromagnetic, C2/m): ordered moment 4.43 μB (for Mn, neutron powder diffraction).", "Measured on MnPS3 (C2/m): ordered moment 4.43 μB (for Mn, by neutron diffraction)."], "ground_state": {"method": "r²SCAN+rVV10", "program": "dft", "energy_above_hull_meV_per_atom": 0, "magnetic_order": "antiferromagnetic"}, "notes_on_the_results": {"notes": ["In the calculated order, spins are opposed in all of the Mn–Mn pairs at 3.48 Å. The real crystal's pattern can be another.", "It isn't an altermagnet, since an inversion takes one spin's atoms to the other's, which makes the two spins' bands the same at every k-point. None of the orders that were searched is one."]}}